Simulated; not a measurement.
{"formula": "La2CuAu3Ge4", "space_group": "P-4m2", "property": "Bader charges", "method": {"name": "r²SCAN, with Bader's analysis of the density", "program": "our DFT code", "known_error": "In our tests on over 100 crystals, our DFT code's and VASP's mean charges of an element differed by 0.01 e in the median, and by about 0.3 e at most, in perchlorates, where our DFT code's match a calculation with all the electrons."}, "notes": ["Sites are numbered by element in the order of the structure's list, and are given only where an element's atoms differ by 0.05 e or more.", "A Bader charge is not an oxidation state: in a salt it's usually smaller, and in an alloy it also counts how the atoms share the space.", "Our own script averages the atoms' charges, and gives any maximum of the density on a bond between two like atoms of a non-metal or metalloid to those atoms.", "Electrons between the atoms, as in an electride, count as an atom's unless the density has a maximum there.", "The values leave out spin–orbit coupling."], "structure": {"cell": {"a": 4.41, "c": 10.511}, "sites": [["La", "2g", 0, 0.5, 0.2423], ["Cu", "1a", 0, 0, 0], ["Au", "1b", 0.5, 0.5, 0], ["Au", "2g", 0, 0.5, 0.6334], ["Ge", "1c", 0.5, 0.5, 0.5], ["Ge", "1d", 0, 0, 0.5], ["Ge", "2g", 0, 0.5, 0.8739]], "relaxed_in": "r²SCAN", "starting_structure": "a calculated one from the Alexandria database"}, "values": {"mean_charges_e": {"La": 1.64, "Cu": -0.11, "Au": -1.0, "Ge": -0.04}, "charges_of_unlike_sites_e": {"Au1": -0.91, "Au2": -1.04, "Ge1": 0.12, "Ge2": 0.11, "Ge3": -0.2}, "mean_basin_volumes_Å3": {"La": 22.2, "Cu": 15.5, "Au": 23.8, "Ge": 18.3}}, "ground_state": {"method": "r²SCAN", "program": "our DFT code", "energy_above_hull_meV_per_atom": 17, "magnetic_order": "none"}, "run_times": {"this_property": ["Our DFT code, r²SCAN single point with Bader charges (10 atoms, 432 k-points): 61 s on 4 vCPUs (Intel Xeon)."]}}